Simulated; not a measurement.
{"material": "amorphous SiO₂/largely crystalline HfO₂ with an oxide layer of 50% In and 50% Na", "family": "dipole layers between amorphous silica and largely crystalline hafnia", "design": {"dopant": "Na", "codopant": "In", "share": 50}, "added_cations_1e14_per_cm2": {"In": 3.63, "Na": 3.63}, "method": "Learned potentials made this structure. NEP89 quenched the two films, and PET-MAD relaxed them, and then, with every mass set to 25 u, melted the middle of the stack at 5000 K, held it at 3200 K for 4.5 ps, cooled it to 1400 K in 9 ps and then to 100 K, and relaxed it. r²SCAN at 500 eV (PAW, Γ point, dipole correction) then relaxed it for up to 12 steps, towards 0.12 eV/Å. Atoms tagged 0 stayed where the potentials put them, and those tagged 2 moved as one body. The undoped stacks' and crystalline oxides' values were calculated beforehand in the DFT code, with the same PAW files. A threshold shift is the vacuum step of a blank, which is the same stack with a layer of HfO₂, less this stack's.", "check_against_measurements": "This method missed its check: for six elements, differences between mean shifts were 0.32 V off, where 0.25 was allowed and predicting no change gives 0.44. That supports a large change's direction, and not its size. The other quantities are unchecked. No measured shift was compared for In. No measured shift was compared for Na.", "limits": "There is no silicon channel, gate metal or fixed charge, and the layer was put at the interface by hand. The potentials have no explicit long-range electrostatics. PET-MAD's energies favour large dipoles more than r²SCAN's do, so it probably exaggerates differences between layers. The slab's free faces can set its gap. The melt's height is fixed by an assumed volume for each oxide, which the added thickness mostly repeats.", "note": "This is one small glass. Its step scatters from glass to glass by 0.6 to 1.2 V, depending on the layer, so only the mean of many is a prediction. A state's shares are as the DFT code divides it among the atoms, and another division would give other shares.", "zero_of_the_shifts": "The blank only adds HfO₂ to HfO₂, which should shift nothing, yet its vacuum step lies 0.26 ± 0.05 V from that of the stack with no layer, for an unknown cause. So the zero of these shifts is unsure by about that much, and those from the blank were mostly more negative than the measured ones.", "threshold_shift_of_all_cells_V": {"mean": -0.918, "standard_error": 0.085, "cells": 128, "mean_from_the_stack_with_no_layer": -0.653}, "r2SCAN": {"vacuum_step_hafnia_less_silica_eV": -1.084, "slab_gap_eV": 3.511, "highest_filled_state_shares": {"Si": 0.0, "O": 0.95, "Hf": 0.03, "Na": 0.0, "In": 0.01}, "lowest_empty_state_shares": {"Si": 0.04, "O": 0.57, "Hf": 0.05, "Na": 0.04, "In": 0.3}, "threshold_shift_V": -0.157, "largest_force_left_eV_per_angstrom": 0.084, "dopants": {"In": {"effective_coordination_number": 4.13, "oxygen_bond_angstrom": 2.08, "share_of_its_oxygens_on_Si": 0.6, "share_of_its_oxygens_on_Hf": 0.47}, "Na": {"effective_coordination_number": 4.72, "oxygen_bond_angstrom": 2.502, "share_of_its_oxygens_on_Si": 0.65, "share_of_its_oxygens_on_Hf": 0.47}}, "Si_O_Si_bridges": 42, "oxygens_on_one_Si": 12, "O_O_bonds": 0}, "structure_from_the_learned_potentials": {"cell_angstrom": [10.5, 10.5, 28.0], "elements": "Si Si O O O O Si Si O Si Si Si O O Si O O O O O Si Si Si O Si Si O O Si Si O Si O O O O O Si Si O O O O O O O O O O O Si O Si O O O Si O O O Si O O O O O O O O Si Si O O O O O Hf Hf Hf O O O Hf O O O O O Hf O Hf O Hf O O O O Hf O O Hf O Hf Hf Hf O O Hf Hf O Hf O O O O O Hf O O O O O Hf Hf Hf O Hf O Hf O O O O O O Hf O O O O O Hf O Hf O O Na In O O Na O Na In O O Na In O In", "tags": "1110111010001000001010101001111100010000111001100100101001011110011001011121111112121222212121211222122211121122221211122121211222111122222211211111111111111111", "positions_angstrom": [[1.653, 0.465, 11.992], [8.082, 1.07, 8.957], [2.212, 5.886, 9.417], [2.651, 1.291, 6.998], [1.995, 9.763, 13.044], [5.445, 0.559, 13.572], [4.655, 7.992, 11.799], [8.625, 1.405, 5.889], [7.132, 9.016, 14.233], [2.862, 2.906, 6.929], [1.826, 6.92, 8.282], [10.411, 3.842, 5.839], [5.083, 6.52, 11.217], [6.499, 3.457, 7.162], [7.624, 4.631, 7.206], [4.256, 3.054, 6.007], [7.015, 5.874, 6.382], [8.949, 10.359, 5.466], [5.892, 9.067, 11.851], [7.37, 8.236, 5.34], [9.239, 10.447, 11.507], [3.783, 0.12, 7.036], [2.491, 4.338, 9.715], [3.461, 9.398, 6.005], [6.563, 9.97, 13.052], [7.291, 8.768, 8.547], [8.755, 1.414, 7.532], [7.742, 7.87, 9.821], [10.292, 4.736, 11.179], [7.574, 3.902, 10.029], [7.844, 0.236, 12.316], [4.945, 4.954, 11.562], [2.096, 7.242, 5.136], [6.136, 8.044, 7.657], [7.091, 1.838, 5.403], [8.373, 2.532, 15.24], [9.135, 4.276, 6.752], [0.604, 6.722, 5.623], [6.324, 7.329, 6.193], [3.176, 3.6, 8.387], [2.67, 1.61, 12.542], [0.038, 0.702, 12.132], [7.299, 2.363, 9.546], [7.843, 4.937, 8.77], [9.776, 2.42, 5.257], [9.523, 8.84, 11.426], [1.606, 8.39, 8.977], [1.421, 3.504, 6.422], [3.222, 7.095, 7.458], [8.922, 3.887, 10.914], [3.409, 7.758, 5.98], [8.639, 8.682, 7.588], [8.822, 7.426, 10.973], [4.869, 7.239, 5.471], [3.618, 8.558, 10.7], [10.0, 7.893, 5.358], [8.78, 8.806, 5.939], [2.013, 0.088, 10.436], [7.026, 10.352, 8.795], [0.137, 4.663, 12.755], [9.738, 1.56, 15.432], [4.674, 4.63, 13.114], [1.028, 3.95, 10.359], [5.224, 0.85, 6.811], [3.758, 9.966, 8.497], [9.788, 0.043, 14.971], [3.681, 4.19, 10.808], [0.204, 5.249, 5.002], [0.657, 6.54, 7.24], [2.737, 9.368, 9.636], [5.748, 2.313, 6.29], [9.177, 0.574, 10.014], [2.753, 5.879, 15.457], [6.504, 2.519, 19.35], [8.061, 2.466, 22.992], [9.329, 9.656, 18.498], [8.049, 7.218, 14.096], [5.147, 4.07, 18.83], [5.292, 7.862, 18.744], [9.9, 7.722, 14.234], [0.438, 2.534, 14.897], [2.811, 5.971, 22.986], [10.176, 7.875, 18.829], [0.002, 2.469, 22.935], [1.251, 2.55, 19.289], [8.063, 5.965, 22.987], [2.804, 9.47, 22.99], [10.456, 7.722, 20.978], [9.207, 7.718, 22.565], [2.536, 9.488, 15.599], [6.62, 9.466, 21.465], [8.773, 5.706, 15.416], [9.208, 0.715, 22.567], [0.881, 5.935, 19.231], [7.734, 4.213, 21.176], [6.344, 7.617, 17.163], [0.95, 7.78, 17.205], [3.954, 0.717, 22.565], [5.207, 0.716, 20.98], [7.736, 0.714, 21.179], [2.505, 2.569, 17.323], [5.207, 7.715, 20.978], [3.955, 7.719, 22.562], [3.957, 4.218, 22.567], [10.476, 0.746, 18.832], [8.784, 4.377, 17.736], [7.973, 6.779, 12.196], [1.371, 5.971, 21.459], [7.41, 5.857, 16.982], [6.064, 5.91, 19.201], [6.621, 5.965, 21.464], [7.735, 7.717, 21.177], [5.207, 4.216, 20.982], [10.458, 0.717, 20.979], [1.258, 9.451, 19.352], [0.004, 5.97, 22.932], [2.131, 5.972, 17.296], [4.24, 9.752, 18.153], [3.405, 7.38, 18.099], [2.485, 7.721, 21.171], [2.486, 0.72, 21.174], [6.433, 9.458, 19.396], [6.62, 2.463, 21.465], [7.892, 2.55, 17.68], [1.368, 9.47, 21.46], [9.164, 2.353, 19.272], [5.478, 0.692, 18.787], [10.499, 9.47, 22.935], [1.371, 2.469, 21.462], [2.81, 2.47, 22.991], [6.632, 1.001, 17.208], [4.076, 2.179, 18.54], [1.067, 4.144, 17.176], [3.411, 2.095, 15.612], [5.246, 9.466, 22.933], [9.208, 4.214, 22.563], [5.252, 2.466, 22.939], [5.253, 5.97, 22.938], [8.056, 9.466, 22.998], [2.486, 4.219, 21.176], [1.625, 0.717, 17.508], [10.399, 4.081, 18.878], [10.457, 4.215, 20.977], [2.398, 9.274, 17.599], [4.088, 7.831, 13.282], [3.465, 4.549, 17.934], [2.321, 3.583, 13.689], [3.426, 0.437, 14.304], [9.641, 1.536, 17.075], [6.451, 6.192, 15.036], [4.72, 1.922, 11.448], [6.268, 4.201, 10.953], [5.906, 2.368, 15.164], [0.737, 9.105, 14.581], [6.325, 4.027, 17.169], [8.701, 6.9, 18.132], [7.752, 9.52, 16.742], [4.49, 6.238, 14.496], [9.962, 6.277, 10.626], [9.718, 4.172, 14.534]]}, "structure_after_r2SCAN": {"cell_angstrom": [10.5, 10.5, 28.0], "elements": "Si Si O O O O Si Si O Si Si Si O O Si O O O O O Si Si Si O Si Si O O Si Si O Si O O O O O Si Si O O O O O O O O O O O Si O Si O O O Si O O O Si O O O O O O O O Si Si O O O O O Hf Hf Hf O O O Hf O O O O O Hf O Hf O Hf O O O O Hf O O Hf O Hf Hf Hf O O Hf Hf O Hf O O O O O Hf O O O O O Hf Hf Hf O Hf O Hf O O O O O O Hf O O O O O Hf O Hf O O Na In O O Na O Na In O O Na In O In", "tags": "1110111010001000001010101001111100010000111001100100101001011110011001011121111112121222212121211222122211121122221211122121211222111122222211211111111111111111", "positions_angstrom": [[1.772, 0.485, 11.948], [8.127, 1.038, 8.959], [2.231, 5.89, 9.41], [2.651, 1.291, 6.998], [2.16, 9.774, 12.965], [5.654, 0.549, 13.436], [4.76, 7.99, 11.712], [8.625, 1.405, 5.889], [7.285, 8.944, 14.072], [2.862, 2.906, 6.929], [1.826, 6.92, 8.282], [10.411, 3.842, 5.839], [5.162, 6.52, 11.104], [6.499, 3.457, 7.162], [7.624, 4.631, 7.206], [4.256, 3.054, 6.007], [7.015, 5.874, 6.382], [8.949, 10.359, 5.466], [5.995, 9.07, 11.699], [7.37, 8.236, 5.34], [9.396, 10.417, 11.428], [3.783, 0.12, 7.036], [2.503, 4.341, 9.699], [3.461, 9.398, 6.005], [6.718, 9.919, 12.914], [7.291, 8.768, 8.547], [8.755, 1.414, 7.532], [7.779, 7.867, 9.798], [10.346, 4.753, 11.101], [7.622, 3.887, 10.016], [7.994, 0.199, 12.209], [4.998, 4.964, 11.483], [2.096, 7.242, 5.136], [6.136, 8.044, 7.657], [7.091, 1.838, 5.403], [8.791, 2.453, 15.172], [9.135, 4.276, 6.752], [0.604, 6.722, 5.623], [6.324, 7.329, 6.193], [3.176, 3.6, 8.387], [2.836, 1.615, 12.44], [0.156, 0.71, 12.076], [7.374, 2.335, 9.567], [7.843, 4.937, 8.77], [9.776, 2.42, 5.257], [9.672, 8.812, 11.317], [1.611, 8.387, 8.974], [1.421, 3.504, 6.422], [3.222, 7.095, 7.458], [8.951, 3.917, 10.924], [3.409, 7.758, 5.98], [8.639, 8.682, 7.588], [8.919, 7.421, 10.885], [4.869, 7.239, 5.471], [3.65, 8.541, 10.679], [10.0, 7.893, 5.358], [8.78, 8.806, 5.939], [2.053, 0.092, 10.388], [7.026, 10.352, 8.795], [0.274, 4.755, 12.648], [10.173, 1.492, 15.283], [4.837, 4.644, 13.041], [1.027, 3.92, 10.258], [5.224, 0.85, 6.811], [3.758, 9.966, 8.497], [10.166, -0.041, 14.884], [3.678, 4.23, 10.808], [0.204, 5.249, 5.002], [0.657, 6.54, 7.24], [2.756, 9.353, 9.627], [5.748, 2.313, 6.29], [9.288, 0.526, 9.928], [3.052, 5.764, 15.285], [7.052, 2.447, 19.194], [8.639, 2.408, 22.826], [9.882, 9.582, 18.33], [8.261, 7.173, 14.015], [5.665, 3.981, 18.673], [5.858, 7.829, 18.56], [10.087, 7.758, 14.132], [0.818, 2.478, 14.669], [3.389, 5.913, 22.82], [10.706, 7.801, 18.69], [0.58, 2.411, 22.769], [1.79, 2.505, 19.136], [8.641, 5.907, 22.821], [3.382, 9.412, 22.823], [11.034, 7.664, 20.812], [9.785, 7.66, 22.398], [2.932, 9.418, 15.45], [7.198, 9.408, 21.298], [9.109, 5.671, 15.298], [9.786, 0.657, 22.401], [1.456, 5.869, 19.078], [8.312, 4.155, 21.009], [6.997, 7.647, 17.034], [1.454, 7.715, 17.047], [4.532, 0.66, 22.399], [5.784, 0.658, 20.814], [8.314, 0.656, 21.013], [3.015, 2.528, 17.221], [5.785, 7.658, 20.812], [4.532, 7.661, 22.396], [4.535, 4.16, 22.4], [11.017, 0.678, 18.67], [9.302, 4.288, 17.55], [8.11, 6.756, 12.123], [1.949, 5.913, 21.293], [7.882, 5.783, 16.931], [6.597, 5.848, 18.979], [7.199, 5.907, 21.298], [8.313, 7.66, 21.011], [5.784, 4.159, 20.816], [11.036, 0.66, 20.813], [1.818, 9.376, 19.193], [0.581, 5.912, 22.766], [2.633, 5.905, 17.172], [4.79, 9.685, 17.972], [3.982, 7.315, 17.842], [3.062, 7.664, 21.004], [3.064, 0.663, 21.007], [6.985, 9.411, 19.24], [7.198, 2.406, 21.299], [8.414, 2.476, 17.517], [1.946, 9.413, 21.293], [9.708, 2.29, 19.119], [6.015, 0.622, 18.63], [11.077, 9.413, 22.768], [1.949, 2.412, 21.295], [3.387, 2.412, 22.824], [7.148, 0.928, 17.049], [4.617, 2.119, 18.399], [1.557, 4.069, 17.028], [3.826, 2.066, 15.476], [5.823, 9.408, 22.766], [9.786, 4.157, 22.396], [5.829, 2.408, 22.772], [5.831, 5.912, 22.772], [8.634, 9.409, 22.831], [3.063, 4.162, 21.009], [2.176, 0.654, 17.388], [10.904, 4.024, 18.722], [11.035, 4.158, 20.81], [2.936, 9.205, 17.443], [4.291, 7.828, 13.23], [3.986, 4.482, 17.774], [2.695, 3.624, 13.63], [3.659, 0.437, 14.154], [10.198, 1.497, 16.928], [6.74, 6.113, 14.998], [4.932, 1.899, 11.377], [6.274, 4.158, 10.867], [6.292, 2.247, 15.093], [1.084, 8.949, 14.555], [6.825, 3.931, 17.031], [9.254, 6.73, 18.124], [8.34, 9.533, 16.523], [4.809, 6.244, 14.413], [10.032, 6.269, 10.479], [10.075, 4.129, 14.471]]}, "run_times": ["melt and quench of 2 cells with the learned potential PET-MAD, 64 runs (160 atoms): 1,886 to 6,805 s each on 4 vCPUs (AMD EPYC, Intel Xeon).", "r²SCAN relaxation, 128 runs (160 atoms): 115 to 591 s each on 16 vCPUs (AMD EPYC, Intel Xeon).", "HSE06 single point, 4 runs (160 atoms): 429 to 851 s each on 16 vCPUs (AMD EPYC, Intel Xeon)."]}